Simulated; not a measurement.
{"material": "Imm2 Cu₂GeTe₃(010) on I4/mmm SrGa₄(101)", "family": "joints between two conductors", "design": {"substrate": "SrGa4", "film": "Cu2GeTe3", "fit": 1}, "method": "One abrupt interface between two stoichiometric slabs in vacuum, at 0 K, with the film strained to the substrate. Indices are on the axes of each space group's standard setting. Each crystal was relaxed beforehand in r²SCAN+rVV10 in VASP. The learned potential PET-MAD ranked its faces and endings, and with D3 chose the arrangement, and but for magnetic metals and some other magnets set the film's thinning and inner displacements and each slab's far face, which DFT holds as they are. r²SCAN+rVV10 in our DFT code (PAW, 480 eV, dipole correction) relaxed up to 6 Å on each side of the interface, and the same atoms of each slab alone, for up to three pairs of endings. The values are those of the pair with the highest work of separation less the cost of its two cuts, which is the potential's less what the bare slabs gain in DFT.", "check_against_measurements": {"summary": "The works were compared with published values for 30 pairs. The 6 pairs of solid elements, whose values rest on estimated surface energies, were 0.27 J/m² off (root mean square), but the 24 of a metal on a carbide, nitride or boride, mostly measured as liquid drops and then raised by 28% (the median by which the solid metals' calculated surface energies exceed their liquids' measured surface tensions), were 1.3 J/m² too high on average, and their differences hardly beat predicting none (1.15 against 1.26 J/m²). The work functions of 41 faces, nearly all of elements, were 0.31 eV off, and 0.11 eV too low on average. Works between other compounds, and the distance, are unchecked. About a fifth of the library was added after this comparison: most of its magnets, ordered alloys and semimetals, every crystal of over 24 atoms, and those with Pr, Nd or a noble gas.", "properties": {"work of separation": {"bar": "missed, with an error in a change of 1.18 J/m², against a bar of 0.45 and 1.44 for predicting no change", "least_change_taken_as_resolved": "1.45 J/m²"}, "contact potential": {"bar": "missed, with an error in a change of 0.41 eV, against a bar of 0.30 and 0.82 for predicting no change", "least_change_taken_as_resolved": "0.45 eV"}}}, "warnings": ["Nothing tests how far the two crystals would react in time, or whether this interface could be grown. Other faces, endings or oxygen contents can give very different values."], "substrate": {"formula": "SrGa4", "space_group": "I4/mmm", "lattice_lengths_A": [4.405, 4.405, 10.643], "face": "(101)", "cells_in_the_ending": 1, "outer_planes_before_relaxing": "Ga, Ga at 0.5 Å, Sr at 1.6 Å, Ga at 2.6 Å", "on_the_relaxed_bare_face": "each element's outermost atom lies at a depth of 0.0 Å for Ga and 1.3 Å for Sr", "bare_work_function_eV": 4.11}, "film": {"formula": "Cu2GeTe3", "space_group": "Imm2", "lattice_lengths_A": [4.28, 12.592, 5.886], "face": "(010)", "cells_in_the_ending": 1, "outer_planes_before_relaxing": "CuTe, GeTe at 2.2 Å", "on_the_relaxed_bare_face": "each element's outermost atom lies at a depth of 0.0 Å for Te, 0.6 Å for Cu and 2.2 Å for Ge", "note": "The lattice lengths are the unstrained crystal's, and the bare levels the strained film's.", "bare_work_function_eV": 4.71}, "fit": "2 cells of Cu₂GeTe₃(010) on 2 of SrGa₄(101), with [100] along [010], in 50.7 Å² and 54 atoms; the film is strained by +2.9% and −2.2% in the plane and +0.1% along its normal", "values": {"work_of_separation_J_per_m2": 1.39, "shortest_distance_across_A": 2.48, "contact_potential_eV": 0.6}, "standard_errors": {}, "definitions": {"work_of_separation_J_per_m2": "The energy to part the interface into two relaxed slabs, with the film still strained.", "shortest_distance_across_A": "The shortest distance between an atom of the substrate and one of the film.", "contact_potential_eV": "The film's work function less the substrate's, on the bare faces that join."}, "search": ["the learned potential PET-MAD, with D3's dispersion, relaxed 48 placings of 3 pairs of endings, and has a work of separation of 1.39 J/m² for this one", "SrGa₄ ends, before relaxing and in one cell of its face, in Ga, Ga at 0.5 Å, Sr at 1.6 Å, Ga at 2.6 Å", "Cu₂GeTe₃ ends, before relaxing and in one cell of its face, in CuTe, GeTe at 2.2 Å"], "other_endings": ["in the same DFT with SrGa₄ ending in Sr, Ga at 1.0 Å, Ga at 1.6 Å, Ga at 2.5 Å, which ranks 0.05 J/m² behind: contact potential +2.42 eV and work of separation 1.25 J/m², with a bare work function of 2.28 eV for SrGa₄ and Te–Ga nearest across (its joined cell's furthest atom, of Te, moved 1.76 Å; less sure, for a rearranged joined cell and a slab that may have changed form)", "in the same DFT with SrGa₄ ending in Ga, Ga at 0.5 Å, Ga at 1.5 Å, Ga at 2.0 Å, which ranks 0.36 J/m² behind: contact potential +0.20 eV and work of separation 0.94 J/m², with a bare work function of 4.51 eV for SrGa₄ and Cu–Ga nearest across (its joined cell's furthest atom, of Cu, moved 0.55 Å)"], "bonding": "shortest distance across 2.48 Å (Cu–Ga, the film's atom first); contacts within 1.17 times their covalent radii and 0.7 Å of both atoms' shortest: Cu–Ga 7.9 per nm² at 2.48–2.49 Å, Te–Ga 7.9 per nm² at 2.69–2.98 Å, Te–Sr 3.9 per nm² at 3.38 Å", "structure": {"cell_A": [[4.405, 0.0, 0.0], [0.0, 11.518, 0.0], [0.0, 0.0, 38.4]], "symbols": "Ga Ga Sr Ga Ga Ga Ga Sr Ga Ga Ga Ga Sr Ga Ga Ga Ga Sr Ga Ga Ga Ga Sr Ga Ga Ga Ga Sr Ga Ga Te Cu Ge Te Cu Te Te Cu Ge Te Cu Te Te Cu Ge Te Cu Te Te Cu Ge Te Cu Te", "substrate_atoms": 30, "positions_from_the_learned_potential_A": [[0.01, 0.03, 7.54], [0.01, 4.67, 7.77], [2.21, 2.31, 8.84], [2.2, 5.69, 10.11], [4.4, 4.35, 10.46], [0.01, 2.07, 11.53], [2.21, 0.73, 12.02], [2.2, 4.07, 13.07], [0.05, 1.68, 14.13], [2.27, 0.32, 14.55], [4.31, 3.84, 15.67], [2.14, 2.46, 16.01], [0.06, 0.1, 17.15], [0.24, 3.41, 18.19], [2.49, 2.31, 18.58], [2.21, 5.79, 7.54], [2.21, 10.43, 7.77], [0.01, 8.07, 8.84], [4.4, 11.44, 10.11], [2.2, 10.1, 10.46], [2.21, 7.83, 11.53], [0.0, 6.48, 12.02], [0.0, 9.83, 13.07], [2.15, 7.44, 14.13], [4.33, 6.07, 14.55], [2.31, 9.6, 15.67], [0.07, 8.21, 16.01], [2.13, 5.86, 17.15], [1.95, 9.17, 18.19], [4.11, 8.07, 18.58], [1.11, 9.12, 30.86], [3.31, 2.32, 30.2], [1.11, 10.37, 28.61], [3.31, 0.42, 28.57], [3.31, 1.9, 26.48], [1.11, 8.95, 26.41], [3.29, 0.35, 24.44], [1.08, 10.58, 24.44], [3.54, 1.68, 22.17], [0.81, 9.11, 22.34], [0.45, 10.0, 19.94], [2.63, 0.0, 19.96], [1.11, 3.36, 30.86], [3.31, 8.08, 30.2], [1.11, 4.61, 28.61], [3.31, 6.18, 28.57], [3.31, 7.65, 26.48], [1.11, 3.19, 26.41], [3.34, 6.1, 24.44], [1.15, 4.82, 24.44], [3.09, 7.44, 22.18], [1.41, 3.35, 22.33], [1.76, 4.24, 19.94], [3.98, 5.76, 19.97]], "relaxed_positions_A": [[0.01, 0.03, 7.54], [0.01, 4.67, 7.77], [2.21, 2.31, 8.84], [2.2, 5.69, 10.11], [4.4, 4.35, 10.46], [0.01, 2.07, 11.53], [2.21, 0.73, 12.02], [2.2, 4.07, 13.07], [0.04, 1.68, 14.14], [2.25, 0.33, 14.56], [4.34, 3.85, 15.67], [2.16, 2.49, 16.02], [0.08, 0.1, 17.16], [0.22, 3.41, 18.24], [2.47, 2.3, 18.61], [2.21, 5.79, 7.54], [2.21, 10.43, 7.77], [0.01, 8.07, 8.84], [4.4, 11.44, 10.11], [2.2, 10.1, 10.46], [2.21, 7.83, 11.53], [0.0, 6.48, 12.02], [0.0, 9.83, 13.07], [2.16, 7.44, 14.14], [4.35, 6.09, 14.56], [2.27, 9.61, 15.67], [0.04, 8.25, 16.02], [2.13, 5.86, 17.16], [1.98, 9.16, 18.24], [4.13, 8.06, 18.61], [1.11, 9.13, 30.91], [3.31, 2.34, 30.26], [1.11, 10.38, 28.66], [3.31, 0.44, 28.63], [3.31, 1.91, 26.54], [1.11, 8.96, 26.47], [3.28, 0.38, 24.49], [1.07, 10.62, 24.51], [3.59, 1.7, 22.2], [0.74, 9.15, 22.41], [0.44, 9.99, 20.0], [2.61, -0.01, 19.97], [1.11, 3.37, 30.91], [3.31, 8.09, 30.26], [1.11, 4.62, 28.66], [3.31, 6.2, 28.63], [3.31, 7.67, 26.54], [1.11, 3.2, 26.47], [3.34, 6.14, 24.5], [1.15, 4.86, 24.51], [3.03, 7.46, 22.2], [1.48, 3.39, 22.41], [1.77, 4.23, 20.0], [4.0, 5.75, 19.97]], "largest_force_eV_per_A": 0.019}, "run_times": ["structure search with the learned potential PET-MAD and D3 (54 atoms): 137 s on 16 vCPUs (AMD EPYC).", "r²SCAN+rVV10 relaxation of a slab in our DFT code, 7 runs (24 to 54 atoms): 40 to 279 s each on 16 vCPUs (Intel Xeon).", "r²SCAN+rVV10 single point of a slab in our DFT code, 7 runs (24 to 54 atoms): 29 to 208 s each on 16 vCPUs (AMD EPYC, Intel Xeon)."]}